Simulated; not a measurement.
{"formula": "YSc2ZnC", "space_group": "P4/mmm", "property": "a calculation that gave no result", "of": {"calculation": "magnetocrystalline anisotropy", "settings": {"functional": "r2SCAN", "self-consistent": false}}, "method": {"name": "magnetocrystalline anisotropy, for the crystal as relaxed in r²SCAN", "program": "dft"}, "caution": "The crystal's structure or ground state is in some doubt; see the notes after the results.", "structure": {"cell": {"a": 4.493, "c": 4.908}, "sites": [["Y", "1a", 0, 0, 0], ["Sc", "2e", 0, 0.5, 0.5], ["Zn", "1c", 0.5, 0.5, 0], ["C", "1b", 0, 0, 0.5]], "relaxed_in": "r²SCAN", "starting_structure": "a calculated one from the Alexandria database"}, "ground_state": {"method": "r²SCAN", "program": "dft", "energy_above_hull_meV_per_atom": 46, "magnetic_order": "ferromagnetic"}, "notes_on_the_results": {"notes": ["The anisotropy is not settled, since the spins' response to spin–orbit coupling could not be solved.", "The remaining notes are on the crystal's structure and ground state.", "DFT often gives a metal weak moments that the real one lacks, so this one's may not be real."]}, "run_times": {"this_calculation": ["r²SCAN single point with force-theorem magnetic anisotropy, stopped by an error (5 atoms, 432 k-points, spin-polarised): 11 s on 16 vCPUs (AMD EPYC)."]}}